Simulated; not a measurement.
{"formula": "Ni3P", "space_group": "I-4", "property": "relaxed structure and ground state", "method": {"name": "r²SCAN+D3", "program": "dft", "in_general": "The crystal is relaxed with density functional theory in a plane-wave PAW code, using r²SCAN+D3, with spin. That is r²SCAN, a meta-GGA functional, with the D3(BJ) correction for dispersion forces. DFT starts from a learned potential's guess (PET-MAD or PET-OMat) where that lies near the starting structure, and from the starting structure too where the guess goes far. A few collinear magnetic orders are tried wherever a moment survives, and the relaxation keeps the starting symmetry unless such an order lowers it. All this is at 0 K, for perfectly ordered crystals, without zero-point energy, spin–orbit coupling or a Hubbard U. D3 adds an attraction between pairs of atoms, whose strength goes by their elements and their numbers of neighbours. It is used with Becke–Johnson damping and without its three-body term. D4 has one, but its pair terms differ too, since they depend on charges and have other fitted numbers. In the binding between layers, chains or molecules, that difference outweighed the triples in about half of 38 crystals that we compared. For some elements the pairs' strength can change abruptly with the number of neighbours, which put steps of up to 75 meV per atom in the energies of their measured crystals as we scaled the cells. Such steps turned up with Cr, Mn, Fe, Co, Ni, Ge, Mo, Tc, Ru, Pd, In, Sn, W, Re, Tl and Pb, though seldom with some of them."}, "notes": ["The dispersion term of r²SCAN+D3 can change abruptly with an atom's number of neighbours. As we scaled measured crystals' cells, this put steps of up to 15 meV per atom in the energies of some with Ni. We didn't check this crystal or its elements' references for such a step. One could make its cell and energy wrong."], "values": {"volume_Å3_per_atom": 10.46, "density_g_per_cm3": 8.22, "formation_energy_eV_per_atom": -0.473, "band_gap_eV": 0.0, "magnetic_order": "none"}, "structure": {"cell": {"a": 8.818, "c": 4.306}, "sites": [["Ni", "8g", 0.0327, 0.1345, 0.2267], ["Ni", "8g", 0.0767, 0.6118, 0.0088], ["Ni", "8g", 0.1679, 0.7203, 0.4945], ["P", "8g", 0.0485, 0.2149, 0.7306]], "relaxed_in": "r²SCAN+D3", "starting_structure": "a measured one from the Crystallography Open Database", "before_relaxation": {"space_group": "I-4", "cell": {"a": 8.95, "c": 4.385}, "sites": [["Ni", "8g", 0.031, 0.1349, 0.222], ["Ni", "8g", 0.0783, 0.6132, 0.002], ["Ni", "8g", 0.1677, 0.7201, 0.5], ["P", "8g", 0.0458, 0.2131, 0.73]]}}, "measured": ["Measured at an unlisted temperature: a = 8.950 Å and c = 4.385 Å (Skála and Drábek, Mineralogical Magazine, 2003; COD 9011823). The relaxed volume is 4.7% smaller. In the measured cell, the relaxed fractional coordinates put every atom within 0.04 Å of its measured place."], "notes_on_the_results": {"notes": ["Relaxed Ni₃P: space group I-4, 16 atoms in the primitive cell, 10.46 Å³ per atom, 8.22 g/cm³", "Neighbours: Ni1 has 4 P at 2.25 to 2.32 Å and 7 Ni at 2.44 to 2.61 Å. Ni2 has 2 P at 2.18 and 2.23 Å and 12 Ni at 2.39 to 2.88 Å. Ni3 has 3 P (1 at 2.18, 1 at 2.24 and 1 at 2.30 Å) and 10 Ni at 2.44 to 2.77 Å. P has 9 Ni at 2.18 to 2.32 Å.", "Formation energy: −0.473 eV per atom, from ferromagnetic fcc Ni (space group Fm-3m) and black P (space group Cmce; measured enthalpies usually start from red P or else from white P, which lies higher).", "Magnetism: no moments. No lower state came from starting with parallel or opposed spins.", "Band gap (r²SCAN+D3): none, so it is a metal. The density of states at the Fermi level, averaged over about 0.1 eV, is 0.52 per eV per atom."]}, "run_times": {"this_calculation": ["r²SCAN+D3 single point, 6 runs (16 atoms): from 50 s (192 k-points, light settings) to 7.4 min (180 k-points, spin-polarised, light settings) on 4 vCPUs (Intel Xeon), summing to 18 min.", "r²SCAN+D3 single point, 6 runs: from 22 s (16 atoms, 648 k-points) to 5.7 min (32 atoms, 96 k-points, spin-polarised, light settings) on 16 vCPUs, summing to 18 min.", "r²SCAN+D3 relaxation (16 atoms, 320 k-points, 8 steps): 1.7 min on 16 vCPUs (AMD EPYC).", "r²SCAN+D3 single point with band energies (16 atoms, 320 k-points, bands at 193 k-points): 86 s on 16 vCPUs (Intel Xeon).", "s-dftd3, D3 dispersion energies at several volumes (16 atoms): 1 s on 4 vCPUs (Intel Xeon).", "Together these used 7.0 vCPU-hours."]}}